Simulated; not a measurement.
{"fragment": "N2", "formula": "N2", "face": "Ru(10-15)", "about": "Part of a network of reactions for the thermal atomic layer deposition of Ru on itself. The slab was cut from the crystal at rev-vdW-DF2's lattice (a = 2.711, c = 4.276 Å), and is 7.2 Å thick, with its lowest 50% of atoms held. It has narrow (0001) terraces, between steps of both close-packed sorts. In rev-vdW-DF2's tests of this slab with Cl, CO and an adatom, a finer k-mesh than the energies' moved an energy of adsorption by up to 0.01 eV (0.6%), a wider cell (where the site was the same) by 0.01 eV (0.6%), and more held layers by 0.13 eV (7.0%), where the percentages are of those energies' mean size.", "method": "Plane-wave PAW DFT. rev-vdW-DF2 made the structures and vibrations, from starts that learned potentials proposed, and r²SCAN+rVV10, optB88-vdW and RPBE are single points on those structures. optB88-vdW is close kin to rev-vdW-DF2, so their agreement shows little, and RPBE has no dispersion, so it binds large fragments too weakly. A star marks what is adsorbed. Each fragment is alone in its cell on a clean face, where a film that grows is crowded and rough. Energies are electronic, with no zero-point energy unless they say so. The slab is Ru80, with its lowest 40 atoms held, in a cell of 1.35 nm² by 22.5 Å, with a dipole correction. Its k-mesh is 2×2 shifted for structures and 3×3 for energies, which are extrapolated from a Gaussian smearing of 0.2 eV. Each energy had a search for lower electronic states. rev-vdW-DF2's also tested for a magnet, and the other methods have spin only where it found one. Free molecules and solids were relaxed in rev-vdW-DF2 too, in cells and meshes of their own, and each method has one cutoff for them and the slab. Atoms count as bonded within 1.22 times the sum of their covalent radii plus 0.1 Å, and hollows of different stacking aren't told apart. Wavenumbers are with the slab held still, so by the reduced mass the stretch of a bond to one of its atoms is too low, by up to about half where that atom is much the lighter.", "search": "The learned potential PET-MAD relaxed 40 starts, which were made by docking it at random sites. It then tried 16 changes to the lowest. Another learned potential relaxed 48 more starts. DFT relaxed 5 of the proposed structures.", "known_errors": ["Against 9 binding energies of H, O and small molecules on Ru, Rh and Ir, derived from measurements, the mean absolute error was 0.33 eV (29% of the mean size) in rev-vdW-DF2, 0.49 (43%) in r²SCAN+rVV10, 0.33 (29%) in optB88-vdW and 0.29 (25%) in RPBE. In rev-vdW-DF2, all of them were too strong. RPBE's error is mostly that of NH₃ and two alkanes, which it binds too weakly or not at all. In rev-vdW-DF2, 7 differences between them of over 0.2 eV (0.61 on average) were 25% off, and 100% had the right sign. So rev-vdW-DF2 missed our pass mark (0.2 eV and 25%, with differences under 50% off and 85% right in sign). Trends between faces are barely tested. No measured case had a halogen, a precursor or a large ligand, or was on Mo or a compound.", "A random 75 early fragments were searched again, about three times as hard and from another seed. In rev-vdW-DF2 that found a state over 0.1 eV lower (3% of a mean formation energy) in 6 of them, by at most 0.8 eV. The larger ones among them had had about 50 to 65 starts on PET-MAD, where later ones have 112."], "adsorption_energy_eV": {"reaction": "N2(g) → N2*", "rev-vdW-DF2": -1.05, "r²SCAN+rVV10": -1.2, "optB88-vdW": -0.9, "RPBE": -0.12, "range": "1.08 eV, 132% of their mean size (0.30 eV without RPBE)", "signs": "agree"}, "formation_energy_eV": {"reaction": "2 NH3(g) → N2* + 3 H2(g)", "rev-vdW-DF2": 0.64, "r²SCAN+rVV10": 0.79, "optB88-vdW": 0.65, "RPBE": 1.49, "range": "0.85 eV, 95% of their mean size (0.15 eV without RPBE)", "signs": "agree"}, "desorption": {"about": "Whole, by detailed balance with an ideal gas, assuming that every collision sticks with no barrier, on 15 sites a nm². It may react sooner. The adsorbate's atoms vibrate harmonically on a rigid slab, with imaginary modes and those under 50 cm⁻¹ raised to that, which understates the entropy of what is loosely bound.", "°C": [200, 300, 400], "rev-vdW-DF2_zero_point_change_on_adsorbing_eV": 0.04, "free_energy_of_adsorption_at_10_Pa_eV": {"rev-vdW-DF2": [0.16, 0.41, 0.66], "r²SCAN+rVV10": [0.01, 0.26, 0.51], "optB88-vdW": [0.3, 0.56, 0.81]}, "log10_rate_constant_per_s": {"rev-vdW-DF2": [5.8, 7.7, 9.0], "r²SCAN+rVV10": [4.3, 6.4, 7.9], "optB88-vdW": [7.4, 9.0, 10.1], "range": [3.1, 2.6, 2.2]}, "unbound_at_this_structure_or_too_weakly_bound_for_a_rate_in": ["RPBE"]}, "in_rev-vdW-DF2": {"bonded": "N to 2 Ru; N to 3 Ru", "bonds_to_the_slab_Å": {"N1–Ru(s)": [2.03, 2.04], "N2–Ru(s)": [2.05, 2.05, 2.11]}, "own_bonds_Å": {"N1–N2": 1.32}, "bader_charge_e": -1.07, "bader_charges_e": {"N1": -0.49, "N2": -0.58}, "work_function_eV": {"clean": 4.87, "with_it": 4.93}, "d_band_centre_of_the_bonded_atoms_when_clean_eV": -1.45, "largest_move_of_a_slab_atom_Å": 0.11, "wavenumbers_cm-1": "360 365 396 433 461 995", "poses_and_their_eV_above_it_on_the_structures_mesh": [["N to 2 Ru; N to 3 Ru", 0.0], ["N to 1 Ru", 0.12], ["N to 1 Ru; N to 2 Ru", 0.19], ["N to 1 Ru", 0.21]], "structure_Å": "N1 0.00 0.00 0.65; N2 -1.11 -0.12 -0.04; Ru(s) 1.17 1.49 -0.09; Ru(s) 1.46 -1.20 -0.09; Ru(s) -1.06 1.31 -1.51; Ru(s) -0.76 -1.51 -1.51; Ru(s) -3.12 -0.33 -0.65"}, "run_times": ["a search for a fragment's poses with the learned potential PET-MAD (82 atoms): 164 s on 16 vCPUs (AMD EPYC).", "relaxations with a learned potential, and not DFT (82 atoms): 5 s on one shared H100.", "rev-vdW-DF2 relaxation of a slab, 6 runs (80 to 82 atoms): 45 to 86 s each on 16 vCPUs (AMD EPYC).", "rev-vdW-DF2 single point on a slab, with a search for lower electronic states, 3 runs (80 to 82 atoms): 29 to 407 s each on 16 vCPUs (AMD EPYC).", "r²SCAN+rVV10 single point on a slab, with a search for lower electronic states, 2 runs (80 to 82 atoms): 156 to 169 s each on 16 vCPUs (AMD EPYC).", "optB88-vdW single point on a slab, with a search for lower electronic states, 2 runs (80 to 82 atoms): 44 to 54 s each on 16 vCPUs (AMD EPYC).", "RPBE single point on a slab, with a search for lower electronic states, 2 runs (80 to 82 atoms): 33 to 37 s each on 16 vCPUs (AMD EPYC).", "rev-vdW-DF2 force constants of an adsorbate by finite differences in the DFT code (82 atoms): 188 s on 16 vCPUs (AMD EPYC)."]}